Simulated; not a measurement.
{"title": "Electromigration barriers: the Al adatom on Al2Lu(110)", "crystal": {"formula": "Al2Lu", "structure": "C15", "space group": "Fd-3m (227)", "r²SCAN conventional cell's edges in Å, and its angles": [7.704, 7.704, 7.704, 90.0, 90.0, 90.0]}, "face": "An ideal cut, bare and relaxed, with no search for a reconstruction or segregation. It has Al and Lu outermost. Of this plane's 2 ideal cuts it's the lowest in r²SCAN, at the exact composition. Those cuts are all between whole layers. A face with only part of its top layer wasn't among them, and can be lower.", "method": "Plane-wave PAW DFT, in a periodic slab of 96 atoms, 9.5 Å thick, with its lowest layers held, about 15 Å of vacuum and a dipole correction, at the perfect crystal's lattice at 0 K, with no spin–orbit coupling or zero-point energy. The learned potential PET-MAD proposed the starting structures, and gives none of the values. Structures and vibrations are r²SCAN's, without spin, with 0.25 eV of Gaussian smearing and k-points about 0.24 Å⁻¹ apart. Energies are single points on an interpolated mesh that is twice as fine, extrapolated from 0.15 eV of smearing to none, each with a search for lower electronic and magnetic states at 0.41 Å⁻¹. PBEsol and RPBE take those structures, scaled to their own volumes of the crystal. The smooth cutoff's middle is 360 eV in r²SCAN and 360 eV in the others.", "lab_check": "This method missed its lab check. The main method differed from 11 measured barriers of a metal's own adatom, on faces of Al, Cu, Ir, Rh and W, by 22% on average (9 too high), and gave no value for 1 more. Our limit for passing is 20%. Vacancies, formation energies and compounds' faces are unchecked.", "our_tests": "In r²SCAN, on pure metals, larger slabs moved 47 defects' easiest barriers on average by 5% of their mean size (0.29 eV at most, and 8 by over 10%), their formation energies by 10% (0.22 eV, and 22), and 39 activation energies by 4% (0.28 eV, and 7). Denser k-points moved barriers and activation energies by under 1% on average, and δD's prefactor by up to twofold. Compounds' faces weren't tested so. A search can miss a lower form or route. ", "about": "As this defect travels it carries 1 Al atom with it. A migration barrier is the highest saddle of the lowest route found on which the defect advances without end, over the lowest form that has the same atoms, which needn't lie on that route. How much it carries depends on its number too, so the activation energy adds its formation energy, with atoms taken from or given to the bulk. That is an effective energy at 300 °C, with the chemical potentials that the bulk's single defects set at the exact composition. δD is its number per area in equilibrium, with its vibrations' entropy, times its diffusion coefficient and an atom's volume, on a terrace with no steps or thermal expansion. Neither δD nor the activation energy is given where it forms for under 0.15 eV in this slab, since a face with so cheap a defect wouldn't stay as it was cut. Rates are from classical harmonic transition-state theory, with the forms in equilibrium with each other, and are poor for barriers under about 0.15 eV. All methods use r²SCAN's vibrations of all the free atoms, in which any mode under 0.6 THz counts as that, but for a saddle's unstable one. Diffusion is that of a walk on the listed hops. A hop with no prefactor of its own takes that of r²SCAN's limiting one, and a form with no vibrations of its own takes the entropy of r²SCAN's lowest. The walk's count of parallel paths can be threefold off. The temperatures stand for a working chip, an accelerated test and the hottest step in making its wiring, at zero pressure. The current's force isn't calculated here. Lengths are in Å, volumes in Å³, charges in e and moments in μB. Bader charges are rough, and are left out where the program found their basins unstable.", "search": {"about": "The potential tried the extra atom's hops, alone and in exchange with a neighbour. The defect could have at most two further misplaced atoms or empty sites, within about 5 Å, and no deeper than 1.6 Å. That width left out its displaced neighbours. A second search, from another seed, went on from the first. It sought no saddle over 7 eV. r²SCAN screened the likely hops by single points, and refined the lowest routes by climbing-image elastic bands.", "on the potential": {"forms": 4, "elastic bands": 48}, "in r²SCAN": {"single points": 13, "relaxations": 2, "elastic bands": 3}}, "effective formation energy of its lowest form, eV": {"PBEsol": -0.01, "RPBE": -0.09}, "supercell": [[10.8946, -7.7037, 0.0], [10.8946, 7.7037, 0.0], [0.0, 0.0, 25.0]], "top layers of the clean face, in r²SCAN": {"Al": {"mean Bader charge": -0.66}, "Lu": {"mean Bader charge": 1.1}}, "forms, with energies over each method's lowest": [{"form": 1, "energy, eV": {"r²SCAN": 0.0, "PBEsol": 0.0, "RPBE": 0.0}, "in r²SCAN": {"parts": [{"part": "Al adatom", "height over the top": 1.27, "straight beneath": "Al, 2.6 down", "neighbours": {"Al": "1 at 2.65, 2 at 2.77", "Lu": "1 at 3.00, 2 at 3.05"}, "Bader charge": -0.66}], "structure": {"elements, in order": "Al24Lu8Al41Lu24", "positions": [[10.8946, -2.8889, 6.5], [2.7237, 0.963, 6.5], [14.9801, -0.963, 7.8618], [12.2565, -0.963, 7.8618], [2.7237, 0.963, 9.2237], [10.8946, -2.8889, 9.2237], [16.3419, -2.8889, 6.5], [8.171, 0.963, 6.5], [9.5328, 6.7407, 7.8618], [17.7038, -0.963, 7.8618], [8.171, 0.963, 9.2237], [16.3419, -2.8889, 9.2237], [10.8946, 4.8148, 6.5], [13.6183, 0.963, 6.5], [4.0855, -0.963, 7.8618], [1.3618, -0.963, 7.8618], [13.6183, 0.963, 9.2237], [10.8946, 4.8148, 9.2237], [5.4473, -2.8889, 6.5], [19.0656, 0.963, 6.5], [9.5328, -0.963, 7.8618], [6.8091, -0.963, 7.8618], [19.0656, 0.963, 9.2237], [5.4473, -2.8889, 9.2237], [10.8946, -5.7777, 7.8618], [13.6183, -3.8518, 7.8618], [5.4473, 1.9259, 7.8618], [8.171, 3.8518, 7.8618], [10.8946, 1.9259, 7.8618], [13.6183, 3.8518, 7.8618], [16.3419, 1.9259, 7.8618], [8.171, -3.8518, 7.8618], [12.2559, -4.8153, 10.5973], [4.084, 2.8918, 10.6012], [10.8873, -2.8828, 11.9621], [2.7311, 0.9676, 11.9697], [14.9765, -0.9629, 13.3185], [12.2562, -0.9633, 13.326], [2.7253, 0.9117, 14.8462], [10.8908, -2.8289, 14.8222], [12.2398, -4.815, 15.9749], [4.0727, 2.9565, 16.0427], [6.8106, 2.8918, 10.6012], [9.5333, 2.8884, 10.5973], [16.342, -2.881, 11.9289], [8.1634, 0.9676, 11.9697], [9.5329, 6.7403, 13.3262], [17.7073, -0.9629, 13.3186], [8.1692, 0.9118, 14.8461], [16.3418, -2.9059, 14.6362], [6.8216, 2.9567, 16.0429], [9.5494, 2.8888, 15.975], [12.2592, 2.8905, 10.601], [14.9815, 2.8882, 10.6022], [10.9018, 4.8209, 11.9621], [13.6179, 0.9628, 11.9655], [4.0872, -0.9654, 13.3337], [1.3631, -0.9641, 13.3321], [13.6142, 0.9187, 14.8138], [10.8982, 4.8748, 14.8224], [12.2588, 2.8896, 16.0153], [14.9794, 2.8763, 16.0232], [6.8077, -4.8155, 10.6022], [9.53, -4.8132, 10.601], [5.4473, -2.8931, 11.9674], [19.066, 0.9628, 11.9656], [9.5313, -0.9641, 13.3321], [6.8073, -0.9654, 13.3337], [19.0694, 0.9185, 14.8139], [5.4472, -2.8514, 14.8246], [6.8096, -4.8274, 16.0232], [9.5303, -4.8141, 16.0153], [5.4466, 5.0233, 17.2745], [13.613, -1.9391, 10.6127], [10.9012, -7.6839, 10.6183], [10.8878, -5.7853, 13.2923], [13.5982, -3.8515, 13.2908], [13.6662, -2.005, 15.9787], [10.8955, -7.6204, 15.9207], [8.1762, 5.7645, 10.6127], [5.4473, 0.015, 10.6329], [5.4472, 1.9233, 13.3329], [8.1909, 3.8522, 13.291], [8.1227, 5.6985, 15.9793], [5.4473, 0.0533, 15.9221], [13.623, 5.7605, 10.6253], [10.888, 0.0197, 10.6183], [10.9013, 1.9183, 13.2924], [13.6243, 3.8517, 13.3039], [13.6183, 5.701, 15.9319], [10.8937, 0.0832, 15.9208], [8.1662, -1.9431, 10.6253], [16.342, 0.0184, 10.6162], [16.3418, 1.9073, 13.3169], [8.1647, -3.852, 13.3039], [8.1708, -2.0027, 15.9319], [16.3418, 0.0248, 15.9849]]}}}, {"form": 2, "energy, eV": {"r²SCAN": 1.77, "PBEsol": 1.61, "RPBE": 1.49}, "in r²SCAN": {"parts": [{"part": "Al adatom", "height over the top": 2.07, "straight beneath": "Lu, 4.7 down", "neighbours": {"Al": "2 at 2.65", "Lu": "1 at 2.90"}}]}}], "hops, with energies likewise": [{"hop": 1, "from form": 1, "to form": 1, "moves": ["Al goes 2.86 Å, from Al's site to off the sites", "Al goes 2.86 Å, from off the sites to Al's site"], "saddle, eV": {"r²SCAN": 1.76, "PBEsol": 1.65, "RPBE": 1.5}, "r²SCAN Vineyard prefactor from form 1, THz": 47.0}, {"hop": 2, "from form": 2, "to form": 1, "moves": ["Al goes 3.12 Å"], "saddle, eV": {"r²SCAN": 1.81, "PBEsol": 1.65, "RPBE": 1.56}, "r²SCAN Vineyard prefactor from form 1, THz": 18.0}, {"hop": 3, "from form": 1, "to form": 1, "moves": ["Al goes 4.38 Å"], "saddle, eV": {"r²SCAN": 1.98, "PBEsol": 1.91, "RPBE": 1.8}, "r²SCAN Vineyard prefactor from form 1, THz": 24.0}], "directions": {"along [-110]": {"the hops in one period of r²SCAN's route, each in some orientation and sense": [1, 1], "limiting hop": {"r²SCAN": 1, "PBEsol": 2, "RPBE": 1}, "migration barrier, eV": {"r²SCAN": 1.76, "PBEsol": 1.65, "RPBE": 1.5, "spread": "0.25 eV, or 16% of their mean size"}, "rates": {"r²SCAN unstable mode, i THz": 3.2, "r²SCAN Vineyard prefactor from form 1, in the fixed cell, THz": 47.0, "prefactor in a method with another limiting hop or lowest form, from r²SCAN's vibrations of those, as used, THz": {"PBEsol": 18.0}, "log10 of the passages over one such saddle each way, per second, over the number of defects in the lowest form": {"100 °C": {"r²SCAN": -10.1, "PBEsol": -9.0, "RPBE": -6.6, "spread": 3.5}, "300 °C": {"r²SCAN": -1.8, "PBEsol": -1.2, "RPBE": 0.4, "spread": 2.2}, "400 °C": {"r²SCAN": 0.5, "PBEsol": 0.9, "RPBE": 2.4, "spread": 1.9}}}, "log10 of the defect's own diffusion coefficient at 300 °C, in cm²/s": {"r²SCAN": -16.8, "PBEsol": -15.7, "RPBE": -14.6}, "limiting saddle, in r²SCAN": {"moving atoms": [{"element": "Al", "off the straight line": 0.39, "neighbours": {"Al": "1 at 2.58, 1 at 2.66, 1 at 2.71", "Lu": "1 at 3.02"}}, {"element": "Al", "off the straight line": 0.39, "neighbours": {"Al": "1 at 2.58, 1 at 2.66, 1 at 2.71", "Lu": "1 at 3.02"}}], "structure": {"elements, in order": "Al24Lu8Al41Lu24", "positions": [[10.8946, -2.8889, 6.5], [2.7237, 0.963, 6.5], [14.9801, -0.963, 7.8618], [12.2565, -0.963, 7.8618], [2.7237, 0.963, 9.2237], [10.8946, -2.8889, 9.2237], [16.3419, -2.8889, 6.5], [8.171, 0.963, 6.5], [9.5328, 6.7407, 7.8618], [17.7038, -0.963, 7.8618], [8.171, 0.963, 9.2237], [16.3419, -2.8889, 9.2237], [10.8946, 4.8148, 6.5], [13.6183, 0.963, 6.5], [4.0855, -0.963, 7.8618], [1.3618, -0.963, 7.8618], [13.6183, 0.963, 9.2237], [10.8946, 4.8148, 9.2237], [5.4473, -2.8889, 6.5], [19.0656, 0.963, 6.5], [9.5328, -0.963, 7.8618], [6.8091, -0.963, 7.8618], [19.0656, 0.963, 9.2237], [5.4473, -2.8889, 9.2237], [10.8946, -5.7777, 7.8618], [13.6183, -3.8518, 7.8618], [5.4473, 1.9259, 7.8618], [8.171, 3.8518, 7.8618], [10.8946, 1.9259, 7.8618], [13.6183, 3.8518, 7.8618], [16.3419, 1.9259, 7.8618], [8.171, -3.8518, 7.8618], [12.2526, -4.8135, 10.5951], [4.0855, 2.8889, 10.5895], [10.8903, -2.8918, 11.9652], [2.7268, 0.974, 11.9424], [14.9755, -0.9725, 13.3285], [12.2585, -0.9741, 13.3381], [2.684, 1.0084, 14.6636], [10.8569, -2.8269, 14.8139], [12.0959, -4.8346, 15.9656], [3.2488, 1.8216, 17.129], [6.813, 2.8876, 10.595], [9.5424, 2.8864, 10.5957], [16.3388, -2.9, 11.9424], [8.1753, 0.9658, 11.9651], [9.5328, 6.7407, 13.3349], [17.6968, -0.9693, 13.3347], [8.2087, 0.901, 14.8139], [16.3817, -2.9343, 14.6636], [6.9698, 2.9086, 15.9657], [9.6136, 2.8921, 15.9652], [12.2633, 2.89, 10.6026], [14.9801, 2.8889, 10.6044], [10.9114, 4.8196, 11.963], [13.6243, 0.9609, 11.9741], [4.0901, -0.9535, 13.3285], [1.3688, -0.9566, 13.3347], [13.6252, 0.9029, 14.8484], [10.9345, 4.8925, 14.8355], [12.2875, 2.9141, 16.0218], [14.9801, 2.8889, 16.0378], [6.8023, -4.8159, 10.6026], [9.5233, -4.8124, 10.5957], [5.4413, -2.8868, 11.9741], [19.0489, 0.9581, 11.9629], [9.5328, -0.963, 13.3186], [6.8071, -0.9519, 13.3381], [19.0257, 0.8852, 14.8356], [5.4404, -2.8288, 14.8485], [6.7781, -4.84, 16.0218], [9.452, -4.818, 15.9651], [4.9222, 3.9563, 17.1289], [13.6157, -1.9456, 10.6268], [10.8901, -7.6886, 10.6153], [10.8561, -5.7866, 13.2793], [13.5972, -3.8635, 13.3177], [13.6039, -2.0406, 15.972], [10.8981, -7.6035, 15.9529], [8.1755, 5.7626, 10.6152], [5.4499, 0.0197, 10.6268], [5.4684, 1.9375, 13.3177], [8.2095, 3.8607, 13.2793], [8.1675, 5.6776, 15.9529], [5.4617, 0.1146, 15.9721], [13.624, 5.7611, 10.6238], [10.8959, 0.0122, 10.621], [10.9256, 1.918, 13.2919], [13.6342, 3.8697, 13.3302], [13.6575, 5.8033, 15.962], [10.9039, 0.0771, 15.925], [8.1697, -1.9381, 10.621], [16.3362, 0.0166, 10.6238], [16.326, 1.9081, 13.3302], [8.14, -3.8439, 13.2919], [8.1617, -2.003, 15.9251], [16.3027, -0.0256, 15.9619]]}}}, "across [-110]": {"the hops in one period of r²SCAN's route, each in some orientation and sense": [3, 1], "limiting hop": {"r²SCAN": 3, "PBEsol": 3, "RPBE": 3}, "migration barrier, eV": {"r²SCAN": 1.98, "PBEsol": 1.91, "RPBE": 1.8, "spread": "0.18 eV, or 10% of their mean size"}, "rates": {"r²SCAN unstable mode, i THz": 3.1, "r²SCAN Vineyard prefactor from form 1, in the fixed cell, THz": 24.0, "log10 of the passages over one such saddle each way, per second, over the number of defects in the lowest form": {"100 °C": {"r²SCAN": -13.4, "PBEsol": -12.4, "RPBE": -10.9, "spread": 2.5}, "300 °C": {"r²SCAN": -4.0, "PBEsol": -3.4, "RPBE": -2.4, "spread": 1.6}, "400 °C": {"r²SCAN": -1.4, "PBEsol": -0.9, "RPBE": -0.1, "spread": 1.3}}}, "log10 of the defect's own diffusion coefficient at 300 °C, in cm²/s": {"r²SCAN": -18.3, "PBEsol": -17.6, "RPBE": -16.7}, "limiting saddle, in r²SCAN": {"moving atoms": [{"element": "Al", "off the straight line": 0.93, "neighbours": {"Lu": "2 at 2.89"}, "Bader charge": -0.45, "moment": 0.7}], "structure": {"elements, in order": "Al24Lu8Al41Lu24", "positions": [[10.8946, -2.8889, 6.5], [2.7237, 0.963, 6.5], [14.9801, -0.963, 7.8618], [12.2565, -0.963, 7.8618], [2.7237, 0.963, 9.2237], [10.8946, -2.8889, 9.2237], [16.3419, -2.8889, 6.5], [8.171, 0.963, 6.5], [9.5328, 6.7407, 7.8618], [17.7038, -0.963, 7.8618], [8.171, 0.963, 9.2237], [16.3419, -2.8889, 9.2237], [10.8946, 4.8148, 6.5], [13.6183, 0.963, 6.5], [4.0855, -0.963, 7.8618], [1.3618, -0.963, 7.8618], [13.6183, 0.963, 9.2237], [10.8946, 4.8148, 9.2237], [5.4473, -2.8889, 6.5], [19.0656, 0.963, 6.5], [9.5328, -0.963, 7.8618], [6.8091, -0.963, 7.8618], [19.0656, 0.963, 9.2237], [5.4473, -2.8889, 9.2237], [10.8946, -5.7777, 7.8618], [13.6183, -3.8518, 7.8618], [5.4473, 1.9259, 7.8618], [8.171, 3.8518, 7.8618], [10.8946, 1.9259, 7.8618], [13.6183, 3.8518, 7.8618], [16.3419, 1.9259, 7.8618], [8.171, -3.8518, 7.8618], [12.2564, -4.8148, 10.6002], [4.0849, 2.8883, 10.5986], [10.8931, -2.8896, 11.9659], [2.7251, 0.9636, 11.9659], [14.9759, -0.969, 13.3196], [12.2567, -0.9663, 13.3278], [2.7129, 0.9067, 14.833], [10.9053, -2.8326, 14.833], [12.2564, -4.8148, 16.0211], [4.0854, 2.8802, 16.006], [6.8091, 2.8892, 10.6003], [9.5329, 2.8899, 10.5991], [16.3387, -2.8931, 11.9573], [8.1723, 0.9617, 11.9627], [9.5369, 6.7467, 13.3197], [17.7038, -0.963, 13.2904], [8.1697, 0.9077, 14.8258], [16.3446, -2.8538, 14.7948], [6.816, 2.8962, 16.0262], [9.5488, 2.8733, 15.991], [12.2564, 2.8889, 10.5954], [14.98, 2.8879, 10.5991], [10.8992, 4.8175, 11.9574], [13.6137, 0.9602, 11.9574], [4.0856, -0.9596, 13.3291], [1.3615, -0.9597, 13.3278], [13.6018, 0.9226, 14.7997], [10.9111, 4.8552, 14.7998], [12.2564, 2.8889, 16.0116], [14.964, 2.9043, 15.991], [6.8091, -4.8152, 10.6003], [9.5333, -4.8142, 10.5986], [5.4459, -2.8876, 11.9627], [19.0688, 0.9671, 11.9573], [9.5326, -0.9663, 13.3291], [6.8091, -0.963, 13.3289], [19.0629, 0.9279, 14.7947], [5.4485, -2.8337, 14.8259], [6.8022, -4.8222, 16.0263], [9.5328, -4.8062, 16.006], [6.8088, 6.741, 18.2072], [13.6151, -1.9458, 10.6234], [10.8978, -7.6838, 10.6234], [10.8961, -5.781, 13.3114], [13.6168, -3.8487, 13.3113], [13.6541, -1.9865, 15.9598], [10.8588, -7.6431, 15.96], [8.1718, 5.7582, 10.6182], [5.4491, 0.0185, 10.6236], [5.4505, 1.9227, 13.2971], [8.172, 3.8622, 13.3056], [8.1885, 5.6837, 15.8988], [5.4475, 0.0729, 15.9274], [13.6221, 5.7612, 10.6194], [10.8908, 0.0165, 10.6194], [10.8968, 1.9176, 13.2921], [13.616, 3.8601, 13.2921], [13.6102, 5.7062, 15.923], [10.9027, 0.0715, 15.9229], [8.1692, -1.9445, 10.6236], [16.3411, 0.0195, 10.6182], [16.3409, 1.9155, 13.3056], [8.1677, -3.8487, 13.2971], [8.1708, -1.9988, 15.9274], [16.3244, 0.094, 15.8986]]}}}}, "for reference, copper's adatom on (111), calculated alike": {"migration barrier, eV": {"r²SCAN": 0.05, "PBEsol": 0.05, "RPBE": 0.05}, "activation energy, with its formation, eV": {"r²SCAN": 0.94, "PBEsol": 0.99, "RPBE": 0.75}}, "doubts": ["Some of these results are doubtful; see the notes after them."], "notes_on_the_results": {"doubts": ["The search found other magnetic states, lower by up to 0.09 eV in r²SCAN. Their energies are used, but their structures weren't relaxed again. r²SCAN tends to overstate metals' magnetism.", "In r²SCAN the coarse mesh showed a lower electronic state, which wasn't solved on the fine one.", "In r²SCAN the Al adatom on (110) forms for under 0.15 eV, so in equilibrium this face wouldn't stay as it was cut."]}, "run_times": ["r²SCAN relaxation of the crystal, and its stresses in each functional, in the DFT code (6 atoms): 44 s on 16 vCPUs (AMD EPYC).", "r²SCAN relaxation of the clean face in the DFT code (24 atoms): 13 s on 16 vCPUs (AMD EPYC).", "r²SCAN relaxation, 2 runs (96 to 97 atoms): 35 to 58 s each on 16 vCPUs (AMD EPYC, Intel Xeon).", "r²SCAN single point, with a search for lower electronic states, in the DFT code, in which at least one calculation stopped for want of memory (96 atoms): 1,178 s on 16 vCPUs (AMD EPYC).", "r²SCAN single point, with a search for lower electronic states, in the DFT code (96 atoms): 52 s on one H100.", "PBEsol single point, with a search for lower electronic states, in the DFT code (96 atoms): 14 s on one H100.", "RPBE single point, with a search for lower electronic states, in the DFT code (96 atoms): 20 s on one H100.", "r²SCAN vibrations in the DFT code (96 atoms): 47 s on one H100.", "search for forms and paths on a learned potential, 2 runs (97 atoms): 369 to 572 s each on 16 vCPUs (AMD EPYC, Intel Xeon).", "r²SCAN single points on proposed structures in the DFT code, 3 runs (97 atoms): 37 to 383 s each on 16 vCPUs (AMD EPYC, Intel Xeon).", "r²SCAN climbing-image elastic band in the DFT code, 3 runs (97 atoms): 24 to 39 s each on one H100.", "r²SCAN relaxation (97 atoms): 9 s on one H100.", "r²SCAN single point, with a search for lower electronic states, in the DFT code, 5 runs (97 atoms): 2,315 to 5,969 s each on 16 vCPUs (AMD EPYC, Intel Xeon).", "PBEsol single point, with a search for lower electronic states, in the DFT code, 5 runs (97 atoms): 181 to 278 s each on 16 vCPUs (AMD EPYC, Intel Xeon).", "RPBE single point, with a search for lower electronic states, in the DFT code, 5 runs (97 atoms): 245 to 912 s each on 16 vCPUs (AMD EPYC, Intel Xeon).", "r²SCAN vibrations, for some of the atoms, in the DFT code, 14 runs (97 atoms): 84 to 110 s each on one H100."]}